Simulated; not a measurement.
{"material": "amorphous Si₄₀H₃₀N₃₀ at 2.287 g/cm³", "family": "covalent amorphous films", "design": {"base": "Si", "second": "H", "second_percent": 30, "third": "N", "third_percent": 30, "fourth": null, "fourth_percent": 0, "packing": 91}, "nominal_atomic_percent": {"H": 30.0, "N": 30.0, "Si": 40.0}, "method": "One cell of this glass, which learned potentials quenched from the melt and DFT then relaxed. One cell's values scatter about the glass's. Springs hindered gas molecules from forming while it was hot, and where there is Si they also hinder any O from bonding to C or H. The density is an input. So fast a quench leaves far more dangling bonds than a real film has, and the composition may really crystallise or unmix. VASP then calculated the cells in r²SCAN+rVV10 at one k-point, without spin. A cell counts as relaxed if no force is over 0.15 eV/Å. A learned potential proposes how the ions follow a strain or a field, and directions in which it slides are pinned. That can leave one cell's modulus a fifth too high. The moduli are Voigt's averages, an upper bound. Neighbours are counted within 0.4 Å of the sum of their covalent radii but not across four-membered rings, and their means are over the atoms other than hydrogen. The mean bond length averages each kind of bond's median, and leaves out bonds to hydrogen. The formation energy is from the elements' crystals and molecules, whose runs had their own cutoff and k-meshes, with no correction. The electrons' responses are plain r²SCAN's. The spectrum is of independent electrons on a finer mesh, with the empty bands raised by HSE06's shift. The index is at 633 nm, from ε∞ in a finite field, with that spectrum's dispersion. A defect's absorption can pull a cell's index below √ε∞.", "check_against_measurements": {"summary": "Against measurements on deposited films, at their measured densities, this method's mean error, and its root-mean-square error in a change, were: Young's modulus 15% high and 31% (9 cases, and 4 with no value); index 31% high and 76% (10 cases, and 7 with no value); dielectric constant κ 4% low and 23% (13 cases, and 1 with no value). Over amorphous materials of all sorts, they were 1% high and 2% for 50 bond lengths, and 1% high and 13% for 53 coordination numbers. The index did no better than predicting no change. No formation energy or thermal conductivity was compared.", "properties": {"Young's modulus": {"bar": "missed, with an error in a change of 31%, against a bar of 22% and 143% for predicting no change", "least_change_taken_as_resolved": "37%"}, "dielectric constant κ": {"bar": "missed, with an error in a change of 23%, against a bar of 15% and 40% for predicting no change", "least_change_taken_as_resolved": "27%"}, "mean bond length": {"bar": "missed, with an error in a change of 2.7% among films, against a bar of 2% and 22% for predicting no change", "least_change_taken_as_resolved": "4%"}, "mean coordination number": {"bar": "missed, with an error in a change of 13% (15% among films), against a bar of 10% and 69% for predicting no change", "least_change_taken_as_resolved": "17%"}}, "failed": {"refractive index": "an error in a change of 76%, against a bar of 3.5% and 18% for predicting no change"}}, "atoms_in_the_cell": {"H": 38, "N": 38, "Si": 51}, "density_g_per_cm3": 2.287, "youngs_modulus_gpa": 89.659, "mean_coordination": 3.528, "mean_bond_length_angstrom": 1.867, "formation_energy_ev_per_atom": -0.479, "pressure_gpa": 4.032, "static_dielectric_constant": 7.842, "refractive_index": 2.354, "bulk_modulus_gpa": 72.883, "shear_modulus_gpa": 34.618, "electronic_dielectric_constant": 4.841, "hse06_gap_between_levels_at_gamma_ev": 2.27, "failures": [], "structure_from_the_learned_potential": {"cubic_cell_side_angstrom": 11.33, "positions_angstrom": {"H": [[1.827, 3.754, 0.678], [5.997, 5.929, 1.614], [6.555, 7.105, 0.038], [7.141, 0.834, 8.095], [1.019, 3.397, 9.862], [2.899, 10.052, 3.657], [3.175, 10.762, 10.694], [5.623, 3.477, 4.779], [4.904, 2.634, 6.536], [2.834, 10.327, 8.361], [5.014, 10.314, 9.018], [5.641, 1.73, 0.616], [2.604, 1.316, 3.564], [10.515, 7.78, 7.755], [5.485, 3.591, 11.056], [1.207, 6.372, 10.247], [2.604, 0.2, 6.145], [3.636, 4.625, 2.751], [0.033, 2.835, 1.461], [0.587, 10.461, 4.567], [3.976, 2.99, 1.212], [5.248, 10.015, 6.482], [0.923, 8.065, 9.052], [9.056, 0.449, 3.005], [3.06, 2.474, 10.382], [7.403, 0.854, 5.906], [6.347, 6.537, 5.228], [2.633, 7.937, 1.403], [7.028, 2.618, 6.435], [5.256, 1.553, 9.733], [4.701, 6.809, 3.345], [11.044, 5.474, 2.655], [8.363, 7.257, 8.122], [4.33, 2.572, 3.029], [5.205, 0.467, 7.402], [8.216, 7.862, 10.349], [8.323, 9.098, 7.103], [1.308, 7.664, 5.101]], "N": [[8.324, 3.621, 0.947], [2.425, 10.238, 2.77], [9.807, 9.426, 3.538], [0.964, 0.3, 9.734], [10.567, 4.879, 11.175], [0.778, 9.007, 9.39], [10.209, 2.044, 10.725], [9.346, 3.525, 6.088], [5.223, 0.825, 4.728], [0.121, 0.704, 3.005], [1.058, 9.878, 0.632], [6.907, 2.225, 2.872], [2.088, 1.112, 1.023], [8.033, 0.82, 0.687], [7.646, 2.681, 9.797], [2.783, 9.81, 5.632], [10.066, 10.548, 10.796], [0.22, 1.931, 7.05], [8.564, 6.405, 1.184], [7.106, 7.801, 3.053], [10.072, 3.835, 8.705], [7.504, 4.954, 3.382], [9.63, 3.142, 3.359], [0.546, 10.538, 7.096], [7.554, 10.375, 9.902], [10.563, 7.775, 11.31], [5.746, 11.116, 2.184], [7.44, 10.355, 4.133], [0.65, 7.887, 2.764], [8.298, 9.324, 1.199], [9.708, 0.451, 8.36], [7.942, 10.036, 7.038], [0.488, 8.178, 5.455], [8.118, 5.367, 9.972], [2.885, 1.147, 6.432], [4.941, 9.273, 4.112], [9.811, 0.114, 5.44], [4.925, 8.535, 1.344]], "Si": [[5.178, 6.495, 8.937], [2.509, 5.114, 3.58], [7.261, 6.26, 2.298], [1.949, 6.258, 7.473], [1.814, 0.506, 2.635], [8.073, 11.093, 8.392], [0.932, 6.234, 2.248], [1.79, 2.432, 6.403], [4.586, 1.217, 6.312], [1.15, 3.449, 4.417], [10.155, 11.174, 3.739], [8.135, 10.972, 5.603], [8.878, 5.057, 0.175], [7.487, 6.779, 9.226], [5.881, 2.897, 9.81], [5.316, 7.807, 11.004], [7.519, 3.976, 6.723], [10.411, 3.136, 7.254], [11.254, 9.273, 10.84], [8.313, 4.018, 8.898], [5.778, 10.759, 3.892], [1.185, 9.79, 5.722], [11.121, 2.419, 2.84], [7.464, 5.588, 5.054], [10.936, 3.526, 10.18], [3.42, 5.523, 5.701], [1.389, 10.375, 8.582], [5.494, 2.333, 3.875], [8.096, 3.467, 2.678], [5.898, 9.907, 10.12], [8.932, 7.891, 0.449], [10.225, 4.089, 4.688], [8.546, 2.254, 11.21], [0.229, 6.289, 0.028], [4.285, 9.183, 5.742], [10.681, 0.395, 6.905], [1.704, 8.959, 1.913], [8.151, 9.22, 3.009], [8.476, 10.609, 0.044], [6.587, 1.159, 1.567], [2.917, 4.151, 7.533], [1.855, 11.212, 11.189], [5.359, 8.067, 2.986], [4.082, 7.275, 7.017], [10.59, 0.578, 9.88], [11.16, 6.981, 6.693], [5.085, 10.17, 0.944], [10.752, 8.072, 3.931], [9.677, 6.298, 5.02], [2.762, 2.621, 0.494], [5.232, 4.313, 8.074]]}}, "structure_relaxed_by_dft": {"cubic_cell_side_angstrom": 11.33, "positions_angstrom": {"H": [[1.823, 3.733, 0.714], [5.981, 6.026, 1.71], [5.117, 6.833, 0.046], [7.149, 0.819, 8.162], [0.984, 3.44, 9.807], [2.888, 9.979, 3.71], [3.255, 10.796, 10.674], [5.672, 3.609, 4.716], [4.653, 2.776, 6.205], [2.835, 10.232, 8.389], [5.054, 10.685, 9.209], [5.638, 1.806, 0.631], [2.684, 1.219, 3.612], [10.477, 7.743, 7.7], [5.493, 3.687, 11.107], [1.182, 6.37, 10.22], [2.674, 0.088, 6.164], [3.718, 4.638, 2.592], [0.038, 2.703, 1.318], [0.538, 10.434, 4.569], [4.011, 2.971, 1.195], [5.026, 10.136, 6.801], [0.666, 8.075, 8.986], [9.139, 0.382, 3.015], [3.012, 2.463, 10.389], [7.44, 0.901, 5.981], [6.478, 6.537, 5.262], [2.697, 7.861, 1.353], [7.112, 2.541, 6.388], [5.23, 1.577, 9.881], [4.797, 6.856, 3.723], [10.993, 5.503, 2.623], [8.394, 7.703, 8.494], [4.316, 2.598, 3.052], [5.349, 0.811, 7.414], [8.324, 8.096, 10.496], [8.246, 9.071, 7.079], [1.373, 7.652, 5.137]], "N": [[8.298, 3.657, 0.909], [2.461, 10.163, 2.795], [9.846, 9.365, 3.623], [0.991, 0.271, 9.764], [10.505, 4.915, 11.107], [0.695, 8.996, 9.399], [10.19, 2.065, 10.688], [9.449, 3.455, 5.959], [5.289, 0.908, 4.736], [0.167, 0.626, 2.98], [1.147, 9.843, 0.619], [6.915, 2.275, 2.86], [2.137, 1.083, 1.06], [8.022, 0.856, 0.679], [7.612, 2.725, 9.783], [2.739, 9.839, 5.586], [10.089, 10.571, 10.89], [0.236, 1.89, 7.079], [8.512, 6.433, 1.178], [7.201, 7.807, 3.209], [9.996, 3.811, 8.643], [7.58, 4.956, 3.411], [9.681, 3.088, 3.248], [0.544, 10.509, 7.113], [7.556, 10.35, 9.963], [10.602, 7.784, 0.095], [5.749, 11.172, 2.2], [7.499, 10.435, 4.141], [0.712, 7.836, 2.772], [8.313, 9.367, 1.303], [9.717, 0.38, 8.407], [7.911, 10.03, 7.05], [0.519, 8.136, 5.459], [8.094, 5.408, 9.901], [2.897, 1.062, 6.463], [5.076, 9.37, 4.337], [9.828, 0.096, 5.474], [4.988, 8.501, 1.683]], "Si": [[5.422, 6.384, 8.223], [2.518, 4.994, 3.386], [7.273, 6.3, 2.366], [1.96, 6.226, 7.463], [1.878, 0.434, 2.669], [8.064, 11.048, 8.44], [0.924, 6.188, 2.206], [1.771, 2.327, 6.334], [4.575, 1.312, 6.273], [1.218, 3.31, 4.266], [10.232, 11.113, 3.787], [8.145, 11.005, 5.638], [8.811, 5.112, 0.131], [7.421, 6.854, 9.225], [5.856, 2.919, 9.89], [5.415, 7.595, 10.154], [7.082, 3.967, 6.798], [10.387, 3.091, 7.202], [11.261, 9.274, 10.896], [8.251, 4.048, 8.82], [5.836, 10.838, 3.919], [1.15, 9.771, 5.725], [11.143, 2.328, 2.709], [7.532, 5.512, 5.116], [10.885, 3.559, 10.112], [3.23, 5.504, 5.491], [1.384, 10.333, 8.601], [5.52, 2.415, 3.873], [8.129, 3.486, 2.647], [5.871, 9.889, 10.148], [8.931, 7.933, 0.491], [10.318, 3.982, 4.607], [8.529, 2.283, 11.184], [0.211, 6.286, 0.014], [4.257, 9.295, 5.844], [10.677, 0.366, 6.949], [1.788, 8.896, 1.897], [8.191, 9.234, 3.087], [8.48, 10.615, 0.103], [6.58, 1.205, 1.567], [2.871, 4.122, 7.333], [1.927, 11.197, 11.204], [5.428, 8.097, 3.244], [4.017, 7.207, 6.688], [10.61, 0.566, 9.917], [11.191, 6.923, 6.686], [5.327, 9.948, 1.094], [10.8, 8.004, 3.934], [9.754, 6.182, 5.007], [2.769, 2.603, 0.519], [5.091, 4.148, 8.078]]}}, "run_times": ["melt and quenches on learned NEPs in LAMMPS, and an anneal on PET-MAD-S 1.6, 6 runs (126 to 127 atoms): 3,906 to 7,007 s each on 4 vCPUs (AMD EPYC, Intel Xeon).", "r²SCAN+rVV10 relaxation in VASP, 6 runs (126 to 127 atoms): 265 to 2,026 s each on 16 vCPUs (AMD EPYC, Intel Xeon).", "r²SCAN response to a field in VASP, 4 runs (126 to 127 atoms): 653 to 1,407 s each on 16 vCPUs (AMD EPYC, Intel Xeon).", "r²SCAN+rVV10 force constants in VASP, 4 runs (126 to 127 atoms): 495 to 834 s each on 16 vCPUs (AMD EPYC, Intel Xeon).", "r²SCAN+rVV10 elastic constants in VASP, 6 runs (126 to 127 atoms): 649 to 1,438 s each on 16 vCPUs (AMD EPYC, Intel Xeon).", "HSE06 levels in VASP, 4 runs (126 to 127 atoms): 78 to 173 s each on 16 vCPUs (AMD EPYC).", "r²SCAN optical spectrum in VASP, 4 runs (126 to 127 atoms): 341 to 612 s each on 16 vCPUs (AMD EPYC, Intel Xeon)."]}